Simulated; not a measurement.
{"formula": "C12H12N2O8S", "space_group": "P-1", "property": "Bader charges", "method": {"name": "r²SCAN+rVV10, with Bader's analysis of the density", "program": "our DFT code", "known_error": "In our tests on over 100 crystals, our DFT code's and VASP's mean charges of an element differed by 0.01 e in the median, and by about 0.3 e at most, in perchlorates, where our DFT code's match a calculation with all the electrons."}, "notes": ["Sites are numbered by element in the order of the structure's list, and are given only where an element's atoms differ by 0.05 e or more.", "A Bader charge is not an oxidation state: in a salt it's usually smaller, and in an alloy it also counts how the atoms share the space.", "Our own script averages the atoms' charges, and gives any maximum of the density on a bond between two like atoms of a non-metal or metalloid to those atoms.", "The remaining notes are on the crystal's structure and ground state.", "In a crystal of molecules, the gap in r²SCAN+rVV10 was typically 35 to 45% narrower than by G₀W₀ in our tests."], "values": {"mean_charges_e": {"C": 0.47, "H": 0.31, "O": -1.33, "N": -1.38, "S": 4.05}, "charges_of_unlike_sites_e": {"C1": 0.47, "C2": -0.02, "C3": 0.05, "C4": 0.02, "C5": 0.0, "C6": 0.04, "C7": 0.48, "C8": 1.73, "C9": 0.54, "C10": 0.04, "C11": 1.71, "C12": 0.54, "H1": 0.17, "H2": 0.11, "H3": 0.19, "H4": 0.15, "H5": 0.18, "H6": 0.57, "H7": 0.14, "H8": 0.56, "H9": 0.16, "H10": 0.67, "H11": 0.17, "H12": 0.66, "O1": -1.23, "O2": -1.23, "O3": -1.43, "O4": -1.24, "O5": -1.24, "O6": -1.42, "O7": -1.41, "O8": -1.42}, "mean_basin_volumes_Å3": {"C": 9.1, "H": 4.1, "O": 17.0, "N": 12.8, "S": 3.6}}, "structure": {"cell": {"a": 6.814, "b": 8.312, "c": 12.042, "alpha": 100.61, "beta": 94.32, "gamma": 103.01}, "sites": [["C", "2i", 0.0628, 0.2106, 0.0186], ["C", "2i", 0.0905, 0.4592, 0.1601], ["C", "2i", 0.0944, 0.0705, 0.3528], ["C", "2i", 0.1113, 0.5455, 0.874], ["C", "2i", 0.1157, 0.2427, 0.3871], ["C", "2i", 0.1776, 0.3349, 0.1065], ["C", "2i", 0.1878, 0.9882, 0.4225], ["C", "2i", 0.1988, 0.4054, 0.8207], ["C", "2i", 0.2217, 0.6766, 0.9595], ["C", "2i", 0.2343, 0.3311, 0.4885], ["C", "2i", 0.2608, 0.5169, 0.5235], ["C", "2i", 0.3258, 0.243, 0.555], ["H", "2i", 0.0011, 0, 0.275], ["H", "2i", 0.039, 0.31, 0.3361], ["H", "2i", 0.1243, 0.1151, 0.9689], ["H", "2i", 0.1757, 0.5616, 0.2278], ["H", "2i", 0.1749, 0.8534, 0.4039], ["H", "2i", 0.2245, 0.8948, 0.0721], ["H", "2i", 0.3325, 0.3332, 0.1312], ["H", "2i", 0.3541, 0.0092, 0.5772], ["H", "2i", 0.3798, 0.6914, 0.9889], ["H", "2i", 0.3711, 0.7077, 0.6466], ["H", "2i", 0.42, 0.3001, 0.6347], ["H", "2i", 0.4363, 0.3143, 0.8281], ["O", "2i", 0.0993, 0.2901, 0.7465], ["O", "2i", 0.2074, 0.6, 0.4587], ["O", "2i", 0.2693, 0.9875, 0.8455], ["O", "2i", 0.3494, 0.5792, 0.6287], ["O", "2i", 0.3861, 0.4181, 0.8642], ["O", "2i", 0.3885, 0.0555, 0.1474], ["O", "2i", 0.4077, 0.8992, 0.6706], ["O", "2i", 0.4602, 0.8186, 0.2191], ["N", "2i", 0.1317, 0.792, 0.0111], ["N", "2i", 0.2982, 0.076, 0.521], ["S", "2i", 0.4543, 0.0029, 0.7905]], "relaxed_in": "r²SCAN+rVV10", "starting_structure": "a measured one from the Crystallography Open Database"}, "ground_state": {"method": "r²SCAN+rVV10", "program": "our DFT code", "energy_above_hull_meV_per_atom": 184, "magnetic_order": "none"}, "notes_on_the_results": {"notes": ["The remaining notes are on the crystal's structure and ground state.", "Its volume ends 6% smaller than in the measured structure from which it began. The calculation leaves out thermal and zero-point expansion."]}, "run_times": {"this_property": ["Our DFT code, r²SCAN+rVV10 single point with Bader charges (70 atoms, 72 k-points): 44 s on 16 vCPUs (AMD EPYC)."]}}